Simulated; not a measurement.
{"formula": "MnGa2SeS3", "space_group": "P1", "property": "electric field gradients and quadrupole couplings", "method": {"name": "r²SCAN", "program": "dft", "known_error": "In our tests on 74 crystals, none a known magnet or with a U, 83 quadrupole couplings lay typically 10% from the measured ones, but small ones can be far off, and in four salts with nearly degenerate d orbitals Fe's Mössbauer splittings were mostly 1.6 to 3 times too large."}, "notes": ["The gradients are for atoms at rest. Vzz is the tensor's principal value of largest size. A coupling is the size of eQVzz/h, for the isotope's tabulated quadrupole moment Q (Stone, IAEA, INDC(NDS)-0833, 2021). A site's number counts its element's sites in the structure's order.", "The gradients are those of the magnetic state, whose order, uneven filling of the orbitals or slight distortion can give a site a gradient or an asymmetry that the structure's symmetry forbids. Where it makes a site's atoms differ, the largest is given. An NQR line leaves out the hyperfine field of that order, which would split it.", "The remaining notes are on the crystal's structure and ground state.", "r²SCAN can choose the wrong magnetic order, or give one to a crystal that really has none."], "caution": "The crystal's structure or ground state is in some doubt; see the notes after the results.", "structure": {"cell": {"a": 5.486, "b": 5.558, "c": 6.459, "alpha": 114.55, "beta": 114.6, "gamma": 90.58}, "sites": [["Mn", "1a", 0, 0, 0], ["Ga", "1a", 0.2323, 0.7448, 0.4866], ["Ga", "1a", 0.4854, 0.5056, 0.9913], ["Se", "1a", 0.6044, 0.1344, 0.7164], ["S", "1a", 0.1189, 0.6152, 0.7336], ["S", "1a", 0.3742, 0.3959, 0.2507], ["S", "1a", 0.8583, 0.8654, 0.2509]], "relaxed_in": "r²SCAN", "starting_structure": "a calculated one from the Open Quantum Materials Database"}, "values": {"sites": {"Mn": {"Vzz_1e21_V_per_m2": 2.05, "asymmetry": 0.69, "isotope": "55Mn", "quadrupole_coupling_size_MHz": 16.4, "highest_NQR_line_MHz": 4.56}, "Ga1": {"Vzz_1e21_V_per_m2": 0.51, "asymmetry": 0.77, "Vzz_axis": "at 87° to its shortest bond (to S)", "isotope": "69Ga", "quadrupole_coupling_size_MHz": 2.09, "highest_NQR_line_MHz": 1.14}, "Ga2": {"Vzz_1e21_V_per_m2": 0.36, "asymmetry": 0.58, "Vzz_axis": "at 68° to its shortest bond (to S)", "isotope": "69Ga", "quadrupole_coupling_size_MHz": 1.49, "highest_NQR_line_MHz": 0.786}, "Se": {"Vzz_1e21_V_per_m2": -20.7, "asymmetry": 0.7}, "S1": {"Vzz_1e21_V_per_m2": -9.76, "asymmetry": 0.75, "isotope": "33S", "quadrupole_coupling_size_MHz": 16.4, "highest_NQR_line_MHz": 8.92}, "S2": {"Vzz_1e21_V_per_m2": -10.2, "asymmetry": 0.71, "isotope": "33S", "quadrupole_coupling_size_MHz": 17.1, "highest_NQR_line_MHz": 9.24}, "S3": {"Vzz_1e21_V_per_m2": -9.79, "asymmetry": 0.73, "isotope": "33S", "quadrupole_coupling_size_MHz": 16.4, "highest_NQR_line_MHz": 8.91}}}, "ground_state": {"method": "r²SCAN", "program": "dft", "energy_above_hull_meV_per_atom": 3, "magnetic_order": "antiferromagnetic"}, "notes_on_the_results": {"notes": ["By Löwdin's projections, Ga1's p orbital along the axis of Vzz holds 0.59 electrons, and the two across it 0.56 each on average; Ga2's p orbital along the axis of Vzz holds 0.57 electrons, and the two across it 0.56 each on average. These counts move charge from anions to cations, so they compare only between sites with like neighbours, and to about 0.03 electron. In our tests an imbalance of under 0.2 electron followed the gradient poorly.", "The remaining notes are on the crystal's structure and ground state.", "Without a U, the gap in r²SCAN of a compound with moments on an open d shell can be several times too narrow."]}, "run_times": {"this_property": ["r²SCAN single point with electric field gradients (14 atoms, 144 k-points, spin-polarised): 42 s on 16 vCPUs (AMD EPYC).", "r²SCAN single point (14 atoms, 144 k-points, spin-polarised): 68 s on 16 vCPUs (AMD EPYC).", "Together these used 29 vCPU-minutes."]}}